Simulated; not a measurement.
{"formula": "TiVO4", "space_group": "C222_1", "property": "magnetic ordering temperature, exchange couplings and magnons", "method": {"name": "r²SCAN+U (U = 1.4 eV on Ti and 1 eV on V) fit to collinear orders' energies, with a classical Monte Carlo", "program": "The DFT code and UppASD 6.0.2", "known_error": "On oxides and fluorides with a U it was mostly too low, and came within a quarter of the measured ordering temperature for 7 of 9 in our first test but only 1 of 11 in a second, where it gave 0.1 to 2 times the measured one, and it was far too high for a ferromagnetic iodide."}, "notes": ["The couplings are from the energies of collinear orders, with the relaxed crystal held. 16 runs were made, in cells of up to 24 atoms. The k-meshes have 64 to 144 points.", "The Curie–Weiss temperature is much rougher than an ordering temperature, and can have the wrong sign where couplings compete.", "A coupling's neighbours are the number of such pairs that an atom of its first site has, on average.", "With the same couplings, quantum spins S would have mean-field and Curie–Weiss temperatures (S + 1)/S times as large as these classical ones.", "With a U the couplings and magnons may still be too strong. Classical spins order too low, which can hide that in the temperature.", "The remaining notes are on the crystal's structure and ground state.", "r²SCAN+U can choose the wrong magnetic order, or give one to a crystal that really has none.", "A U can give moments to a compound with one d electron that really has none, as it does the metal SrVO₃, and VO₂, whose ions really pair."], "values": {"curie_temperature_K": 49, "mean_field_temperature_K": 81, "curie_weiss_temperature_K": 81, "model_keeps_the_order": true, "magnon_bandwidth_meV": 81, "spin_wave_stiffness_meV_Å2": 76, "exchange_stiffness_pJ_per_m": 0.45, "mean_spins_with_what_they_induce_μB": {"V": 1.0}, "chief_couplings": [{"pair": "V–V", "distance_Å": 3.75, "neighbours": 4, "J_meV": 4.89}, {"pair": "V–V", "distance_Å": 5.3, "neighbours": 2, "J_meV": 0.35}, {"pair": "V–V", "distance_Å": 5.3, "neighbours": 2, "J_meV": 0.34}, {"pair": "V–V", "distance_Å": 5.4, "neighbours": 2, "J_meV": 0.16}, {"pair": "V–V", "distance_Å": 5.48, "neighbours": 4, "J_meV": 0.2}, {"pair": "V–V", "distance_Å": 5.57, "neighbours": 2, "J_meV": 0.04}, {"pair": "V–V", "distance_Å": 7.49, "neighbours": 2, "J_meV": -0.63}]}, "structure": {"cell": {"a": 5.295, "b": 9.607, "c": 5.304}, "sites": [["Ti", "4a", 0.2399, 0, 0], ["V", "4b", 0, 0.2549, 0.25], ["O", "4b", 0, 0.0372, 0.25], ["O", "4b", 0, 0.4493, 0.25], ["O", "8c", 0.2451, 0.2098, 0.0144]], "relaxed_in": "r²SCAN+U (U = 1.4 eV on Ti and 1 eV on V)", "starting_structure": "a calculated one from the Materials Project"}, "ground_state": {"method": "r²SCAN+U", "program": "dft", "energy_above_hull_meV_per_atom": 30, "magnetic_order": "ferromagnetic"}, "notes_on_the_results": {"notes": ["They are fitted to E = −Σ J e·e over pairs of unit vectors, so a positive J favours parallel spins. There are 7 couplings, out to 7.5 Å, which take in those of longer bonds. The fit has no separate term for one bond within that reach, at 7.49 Å, so its coupling is either missing or taken in by others. The fit misses the energies by 0.05 meV per spin, where those energies span 20 meV per spin.", "All of one atom's couplings add up to: V +20.9 meV.", "In the model this order is stable against every small turn, so no spiral, canting or other order lies lower.", "The magnons are from linear spin-wave theory without anisotropy. Their stiffness is the geometric mean of three principal values that run from 28 to 130 meV Å².", "The remaining notes are on the crystal's structure and ground state.", "Another structure of this formula, one from Alexandria in space group C2/m, lies 25 meV per atom below the crystal."]}, "run_times": {"this_property": ["r²SCAN+U single point, 5 runs (spin-polarised): from 21 s (12 atoms, 144 k-points) to 46 s (24 atoms, 64 k-points) on 4 vCPUs (AMD EPYC), summing to 2.9 min.", "r²SCAN+U single point, 11 runs (24 atoms, spin-polarised): from 16 s (81 k-points) to 41 s (80 k-points) on 16 vCPUs, summing to 4.6 min.", "UppASD, classical Heisenberg Monte Carlo temperature scan with the model's ground state and spin waves (2 spins and 18 couplings per cell, supercells of some thousands of spins): 17 s on 16 vCPUs (AMD EPYC).", "Together these used 90 vCPU-minutes."]}}